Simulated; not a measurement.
{"formula": "SrMnSi", "space_group": "P4/nmm", "property": "relaxed structure and formation energy", "method": {"name": "r²SCAN", "program": "dft", "known_error": "On magnetic metals in our tests, it missed measured formation enthalpies by 0.08 eV per atom and volumes by 2% on average. Its competing phases and elements may have used any of our builds. Put on one zero, their energies agreed within 0.13 meV per atom in nine of ten, but about one magnetic run in fifty ended in another state."}, "notes": ["The hull is built from a list of measured and predicted phases of these elements, in the same method. Most of those were relaxed by a learned potential and then loosely by DFT, which in a few left the potential's cell as it was.", "In our tests the cohesive energies of 22 transition metals missed by 0.4 eV per atom on average, and a compound carries its elements' errors in proportion.", "Our list of phases has no other structure of this formula, so none was compared.", "r²SCAN can give a metal moments that are too large, or that the real one lacks, and can choose the wrong order.", "r²SCAN's large moments on Mn made several metals' volumes over 5% too large in our tests."], "caution": "Some of these results are doubtful; see the notes after them.", "values": {"formation_energy_eV_per_atom": -0.463, "energy_above_hull_meV_per_atom": 0, "cohesive_energy_eV_per_atom": 3.69, "band_gap_eV": 0.0, "states_at_fermi_level_per_eV_per_atom": 0.03, "unenhanced_sommerfeld_coefficient_mJ_per_K2_per_mol_of_atoms": 0.07, "density_g_per_cm3": 4.03, "volume_Å3_per_atom": 23.46, "magnetic_order": "antiferromagnetic", "kind_of_order_is_decided_in_this_method": true, "net_moment_μB_per_formula_unit": 0.0, "dimensions_of_bonding": 3, "is_polar": false, "nearest_neighbours_Å": {"Mn–Si": 2.61, "Sr–Si": 3.24}, "neighbours": {"Sr": "6 Si (4 at 3.24, 1 at 3.56 and 1 at 3.89 Å), 4 Mn at 3.27 Å and 4 Sr at 3.99 Å", "Mn": "4 Si at 2.61 Å, 4 Mn at 3.07 Å and 4 Sr at 3.27 Å", "Si": "4 Mn at 2.61 Å and 5 Sr (4 at 3.24 and 1 at 3.56 Å) [1 more Sr at 3.89 Å]"}, "lowest_mixture_of_other_formulas": [{"formula": "Sr2Si", "space_group": "Pnma", "share_of_atoms": 0.4, "formation_energy_eV_per_atom": -0.463, "structure_is_from": "the Materials Project"}, {"formula": "SrMn2Si2", "space_group": "I4/mmm", "share_of_atoms": 0.333, "formation_energy_eV_per_atom": -0.46, "structure_is_by_analogy": true}, {"formula": "Mn3Si", "space_group": "I4/mmm", "share_of_atoms": 0.267, "formation_energy_eV_per_atom": -0.283, "structure_is_from": "our own calculations"}], "energy_above_that_mixture_meV_per_atom": -49}, "structure": {"origin_choice": 2, "cell": {"a": 4.348, "c": 7.443}, "sites": [["Sr", "2c", 0.25, 0.25, 0.3288], ["Mn", "2a", 0.75, 0.25, 0], ["Si", "2c", 0.25, 0.25, 0.8069]], "relaxed_in": "r²SCAN", "before_relaxation": {"source": "a guess, made by putting other elements into a known structure and scaling its cell", "space_group": "P4/nmm", "origin_choice": 2, "cell": {"a": 4.269, "c": 7.294}, "sites": [["Sr", "2c", 0.25, 0.25, 0.3364], ["Mn", "2a", 0.75, 0.25, 0], ["Si", "2c", 0.25, 0.25, 0.7882]]}}, "notes_on_the_results": {"notes": ["DFT reaches this structure both by itself and after a learned potential has taken the relaxation's first steps. No distortion of lower symmetry was looked for, except any that an order of spins or orbitals brings, so the crystal may be unstable against one.", "The states at the Fermi level are averaged over about 0.1 eV. Its bands overlap so little that this average may be what gives it most of them, so they and the Sommerfeld coefficient are only rough.", "The formation energy is relative to fcc Sr (ferromagnetic in r²SCAN, unlike the real metal; the moments lower that metal by about 8 meV per Sr atom), antiferromagnetic δ-Mn (lower in r²SCAN than its usual form) and diamond Si.", "The relaxed crystal is itself among the listed phases, one from our own calculations.", "Any gap is under 0.05 eV, as the valence and conduction bands touch or nearly do. They are at most 0.01 eV apart."]}, "run_times": {"relaxation_and_ground_state": ["The learned potential PET-OMat, first guess at the structure, which DFT may not use (6 atoms): 11 s on 4 vCPUs (AMD EPYC).", "r²SCAN single point, 33 runs: from 8 s (6 atoms, 64 k-points, spin-polarised) to 35 s (12 atoms, 128 k-points, spin-polarised, light settings) on 4 vCPUs, summing to 8.8 min.", "r²SCAN single point, 11 runs (spin-polarised): from 7 s (12 atoms, 108 k-points, light settings) to 18 s (24 atoms, 64 k-points, light settings) on 16 vCPUs (AMD EPYC), summing to 1.8 min.", "r²SCAN relaxation, 11 runs (spin-polarised): from 7 s (6 atoms, 294 k-points, 6 steps) to 22 s (6 atoms, 256 k-points, 10 steps) on 16 vCPUs (AMD EPYC), summing to 2.3 min.", "r²SCAN relaxation (6 atoms, 128 k-points, spin-polarised, 5 steps): 15 s on 4 vCPUs (AMD EPYC).", "r²SCAN single point with band energies, 3 runs (12 atoms, 324 k-points, spin-polarised): from 13 s (bands at 12 k-points) to 26 s (bands at 288 k-points) on 16 vCPUs (AMD EPYC), summing to 55 s.", "Together these used 1.9 vCPU-hours."]}}